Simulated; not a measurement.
{"formula": "MgPd2Au", "space_group": "Fm-3m", "property": "Bader charges", "method": {"name": "r²SCAN, with Bader's analysis of the density", "program": "our DFT code", "known_error": "In our tests on over 100 crystals, our DFT code's and VASP's mean charges of an element differed by 0.01 e in the median, and by about 0.3 e at most, in perchlorates, where our DFT code's match a calculation with all the electrons."}, "notes": ["A Bader charge is not an oxidation state: in a salt it's usually smaller, and in an alloy it also counts how the atoms share the space.", "Our own script averages the atoms' charges, and gives any maximum of the density on a bond between two like atoms of a non-metal or metalloid to those atoms.", "Electrons between the atoms, as in an electride, count as an atom's unless the density has a maximum there.", "The values leave out spin–orbit coupling."], "values": {"mean_charges_e": {"Mg": 1.61, "Pd": -0.55, "Au": -0.51}, "mean_basin_volumes_Å3": {"Mg": 5.6, "Pd": 19.3, "Au": 19.7}}, "structure": {"cell": {"a": 6.344}, "sites": [["Mg", "4a", 0, 0, 0], ["Pd", "8c", 0.25, 0.25, 0.25], ["Au", "4b", 0.5, 0.5, 0.5]], "relaxed_in": "r²SCAN", "starting_structure": "a calculated one from the Open Quantum Materials Database"}, "ground_state": {"method": "r²SCAN", "program": "our DFT code", "energy_above_hull_meV_per_atom": 40, "magnetic_order": "none"}, "notes_on_the_results": {"notes": ["The remaining notes are on the crystal's structure and ground state.", "The crystal lies 40 meV per atom above another structure of this formula, one from OQMD in space group P4/mmm."]}, "run_times": {"this_property": ["Our DFT code, r²SCAN single point with Bader charges (4 atoms, 15×15×15 k-mesh): 11 s on 4 vCPUs (Intel Xeon)."]}}